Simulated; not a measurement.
{"formula": "Ni3Ga2Al2", "space_group": "R-3m", "property": "a calculation that gave no result", "of": {"calculation": "a search for hops in a learned potential", "settings": {"ion": "Ni", "by": "interstitial"}}, "method": {"name": "a search for hops in a learned potential, for the crystal as relaxed in r²SCAN", "program": "UPET 0.3.1, and the DFT code"}, "structure": {"cell": {"a": 4.031, "c": 19.341}, "sites": [["Ni", "3a", 0, 0, 0], ["Ni", "6c", 0, 0, 0.2538], ["Ga", "6c", 0, 0, 0.1292], ["Al", "6c", 0, 0, 0.3793]], "relaxed_in": "r²SCAN", "starting_structure": "a calculated one from the Alexandria database"}, "ground_state": {"method": "r²SCAN", "program": "dft", "energy_above_hull_meV_per_atom": 35, "magnetic_order": "none"}, "notes_on_the_results": {"notes": ["No barrier is given for interstitial Ni, since the search in the learned potential failed to reach the saddle of a hop that may decide the barrier, and a second search, in PET-OMat, gave no sound path either. So DFT had no sound path to calculate. The search ran in the learned potential PET-MAD, in a supercell of 112 atoms that repeats every 11.3 Å, with the crystal's lattice held. The interstitial and its saddles were then relaxed again in a cell of 224 atoms (15.9 Å), whose energies are given. The interstitial is at (0.33, 0.67, 0.17), with 2 Al at 2.43 Å and 6 Ga at 2.51 Å. Energies are counted from the interstitial's lowest form. The lowest hops are one in which 2 atoms move, but not in step, by 2.87 and 2.87 Å, with its saddle at 2.36 eV; one of 4.03 Å along a, at 2.59 eV; one in which 2 atoms move, but not in step, by 4.95 and 2.87 Å, at 4.05 eV in the smaller cell; one in which 2 atoms move, but not in step, by 4.76 and 2.87 Å, at 4.10 eV; one in which 2 atoms move together, by 3.98 and 3.97 Å, at 4.20 eV. A saddle that is given only for the smaller cell couldn't be followed into the larger. Of 8 candidate hops, 7 were followed to a saddle. As the potential relaxes them, without DFT, the hops that it followed to a saddle cross the crystal in the ab plane at 2.36 eV, which is at best an upper limit. That figure doesn't count as a value. Halfway along, and roughly relaxed by the potential in the smaller cell, one hop whose saddle wasn't reached lies at 2.20 eV. The search broke down there, so that is no result. Its band had its highest image at 4.28 eV when given up, which is no result either. The search was then repeated with PET-OMat as the potential. As the potential relaxes them, without DFT, the hops that it followed to a saddle cross the crystal in the ab plane at 2.29 eV, which is at best an upper limit. That figure doesn't count as a value. Halfway along, and roughly relaxed by the potential in the smaller cell, one hop whose saddle wasn't reached lies at 2.19 eV. The search broke down there, so that is no result. Its band had its highest image at 4.25 eV when given up, which is no result either. Every barrier, place, length and energy here, but the perfect crystal's, comes from structures that the learned potential relaxed and DFT didn't. Fixed settings of the search for hops, unless a run says otherwise: BFGS relaxes the defect's forms to 0.015 eV/Å or for 150 steps, whichever comes first. Each hop is first relaxed halfway along, in up to 5 of the roomiest ways past the atoms in between. Only hops that may bear on a barrier, and a few more, get a band, by one of those ways. Another way gets one only if its middle lies below that band's top, so a lower way can be missed. A band starts with 5 to 9 images between its ends, and has springs of 1 eV/Å² and the improved tangent. FIRE moves it to 0.3 eV/Å or for 25 steps, and then, with its top image climbing and looser limits for the others, to 0.04 eV/Å or for 80 steps. A band that passes a resting place is split there. A top image that hasn't settled is then moved on its own, by BFGS. A hop is given up if its ends relax to other places, if over 0.12 eV/Å is left on its top image, or if an atom jumps over 2.2 Å between images. In a larger cell BFGS relaxes each form and saddle to 0.01 eV/Å or for 110 steps, with a saddle kept from moving along its unstable mode, or along its band if none is found. It counts as lost there if its fastest atom's distance to one of its 4 nearest neighbours changes by over 0.3 Å. Any band still running 120 minutes into the search is stopped, and so is any relaxation at 180 minutes. Fixed settings of the denser bands in PET-MAD: up to 12 hops that still have no saddle, and may decide the easiest path or the barrier that was asked for, get such bands from two starts, and keep the lower. Those have 7 to 35 images between their ends, whatever number the run has set, and springs of 5 eV/Å². FIRE moves them whole for up to 250 steps, and only then do their top images climb, by BFGS. They are given up 220 minutes into the search, and in this potential the search's other two limits on time are 180 minutes longer than usual. Within one search, any second potential only recalculates the energies, with no atom moved, and its figures aren't given here."]}, "run_times": {"this_calculation": ["The learned potential PET-MAD, relaxations and nudged elastic bands for an interstitial's hops, then single points of the smaller cell in PET-OMat (113 atoms, at least 7 paths, minima and saddles relaxed again with 225 atoms): 5.0 h on 16 vCPUs (AMD EPYC).", "The learned potential PET-OMat, relaxations and nudged elastic bands for an interstitial's hops, then single points of the smaller cell in PET-MAD (113 atoms, at least 6 paths, minima and saddles relaxed again with 225 atoms): 4.5 h on 16 vCPUs (AMD EPYC).", "Together these used 153 vCPU-hours."]}}